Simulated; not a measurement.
{"formula": "LaPt2Au4", "space_group": "I4/mmm", "property": "relaxed structure and formation energy", "method": {"name": "r²SCAN", "program": "dft", "known_error": "On alloys and other crystals with few anions or none in our tests, it missed measured formation enthalpies by 0.05 eV per atom and volumes by 1.5% on average. Its competing phases and elements may have used any of our builds. Put on one zero, their energies agreed within 0.13 meV per atom in nine of ten, but about one magnetic run in fifty ended in another state."}, "notes": ["A learned potential took the relaxation's first steps, and DFT finished it. No distortion of lower symmetry was looked for, except any that an order of spins or orbitals brings, so the crystal may be unstable against one.", "The values with spin–orbit coupling rest on a further run, with no atom moved. All the others leave it out.", "The hull is built from a list of measured and predicted phases of these elements, in the same method. Most of those were relaxed by a learned potential and then loosely by DFT, which in a few left the potential's cell as it was.", "In our tests the cohesive energies of 22 transition metals missed by 0.4 eV per atom on average, and a compound carries its elements' errors in proportion.", "The states at the Fermi level are averaged over about 0.1 eV.", "The formation energy is relative to double hcp La, fcc Pt and fcc Au.", "Our list of phases has no other structure of this formula, so none was compared."], "values": {"formation_energy_eV_per_atom": -0.509, "energy_above_hull_meV_per_atom": 96, "cohesive_energy_eV_per_atom": 4.65, "band_gap_eV": 0.0, "states_at_fermi_level_per_eV_per_atom": 0.38, "unenhanced_sommerfeld_coefficient_mJ_per_K2_per_mol_of_atoms": 0.89, "density_g_per_cm3": 16.31, "volume_Å3_per_atom": 19.16, "magnetic_order": "none", "formation_energy_with_spin_orbit_eV_per_atom": -0.507, "band_gap_with_spin_orbit_eV": 0.0, "states_at_fermi_level_with_spin_orbit_per_eV_per_atom": 0.43, "dimensions_of_bonding": 3, "is_polar": false, "nearest_neighbours_Å": {"Pt–Pt": 2.74, "Au–Au": 2.76, "La–Au": 2.99}, "neighbours": {"La": "12 Au (4 at 2.99 and 8 at 3.37 Å)", "Pt": "2 Pt at 2.74 Å and 8 Au at 2.87 Å", "Au": "4 Au (2 at 2.76 and 2 at 2.93 Å), 4 Pt at 2.87 Å and 3 La (1 at 2.99 and 2 at 3.37 Å)"}, "shortest_distances_of_other_pairs_Å": {"La–Pt": 3.76}, "lowest_mixture_of_other_formulas": [{"formula": "LaPt2Au3", "space_group": "Imm2", "share_of_atoms": 0.857, "formation_energy_eV_per_atom": -0.707, "structure_is_by_analogy": true}, {"formula": "Au", "share_of_atoms": 0.143}], "energy_above_that_mixture_meV_per_atom": 96}, "structure": {"cell": {"a": 6.995, "c": 5.48}, "sites": [["La", "2a", 0, 0, 0], ["Pt", "4d", 0, 0.5, 0.25], ["Au", "8h", 0.3024, 0.3024, 0]], "relaxed_in": "r²SCAN", "before_relaxation": {"source": "a calculated one from the Alexandria database", "space_group": "I4/mmm", "cell": {"a": 7.058, "c": 5.515}, "sites": [["La", "2a", 0, 0, 0], ["Pt", "4d", 0, 0.5, 0.25], ["Au", "8h", 0.3017, 0.3017, 0]]}}, "notes_on_the_results": {"notes": ["No lower state came from starting with parallel spins."]}, "run_times": {"relaxation_and_ground_state": ["The learned potential PET-MAD, first guess at the structure, which DFT may not use (7 atoms): 10 s on 4 vCPUs (AMD EPYC).", "r²SCAN single point, 5 runs (7 atoms): from 8 s (256 k-points, light settings) to 15 s (9×9×9 k-mesh) on 4 vCPUs, summing to 56 s.", "r²SCAN relaxation (7 atoms, 7×7×7 k-mesh, 5 steps): 23 s on 4 vCPUs (Intel Xeon).", "r²SCAN single point with band energies (7 atoms, 7×7×7 k-mesh, bands at 150 k-points): 26 s on 4 vCPUs (Intel Xeon).", "r²SCAN single point with density of states (7 atoms, 6×6×6 k-mesh, 12×12×12 k-mesh for the density of states): 25 s on 4 vCPUs (AMD EPYC).", "r²SCAN+SOC single point with density of states (7 atoms, 6×6×6 k-mesh, 12×12×12 k-mesh for the density of states): 27 s on 16 vCPUs (Intel Xeon).", "Together these used 17 vCPU-minutes."]}}